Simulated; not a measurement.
{"material": "amorphous Sb₂₄Ge₁₀Se₆₆", "nominal_atomic_percent": {"Ge": 10.0, "Sb": 24.0, "Se": 66.0}, "how_its_cells_were_made": "A learned potential (a NEP) cooled 6 melts of about 100 atoms (starting temperature 1200 K) at 0.7 K/ps, under 0.3 GPa, and another, PET-MAD, annealed them. VASP, in r²SCAN+rVV10 without spin, then relaxed each glass's atoms and volume at 0 K. The melts were cooled under a load, which was chosen to bring six trial glasses near their measured densities. So fast a quench leaves more disorder than a real glass has, and the composition may really crystallise or unmix.", "cell": "Number 4 of 6. One cell's values scatter about the glass's.", "atoms_in_the_cell": {"Ge": 10, "Sb": 24, "Se": 66}, "structure": {"method": "A learned potential's quench, last relaxed in r²SCAN+rVV10 by our DFT code.", "cubic_cell_side_angstrom": 14.552, "positions_angstrom": {"Ge": [[9.56, 5.96, 10.39], [5.87, 10.56, 0.96], [0.1, 4.96, 1.4], [0.93, 9.21, 8.74], [6.65, 13.34, 11.24], [12.05, 14.48, 1.35], [5.57, 5.7, 11.16], [12.43, 13.92, 12.21], [1.65, 14.07, 6.57], [4.18, 3.07, 6.85]], "Sb": [[10.85, 7.3, 2.94], [10.23, 9.35, 8.27], [3.53, 8.83, 10.93], [2.52, 2.61, 13.44], [8.88, 4.31, 4.8], [12.37, 5.17, 8.37], [2.03, 10.48, 4.29], [7.6, 1.0, 6.17], [6.71, 10.45, 8.68], [6.22, 2.46, 9.68], [5.88, 0.34, 14.29], [14.17, 2.55, 6.34], [9.76, 13.81, 9.49], [2.36, 4.08, 3.93], [10.59, 13.11, 5.18], [11.03, 11.31, 1.61], [14.06, 3.11, 11.41], [14.07, 6.85, 13.26], [4.36, 13.41, 3.24], [5.96, 9.85, 4.46], [8.87, 3.68, 1.17], [13.14, 10.66, 11.87], [7.04, 7.13, 1.63], [13.08, 9.54, 5.54]], "Se": [[10.3, 7.42, 12.13], [13.85, 9.44, 13.98], [5.33, 6.32, 4.65], [12.14, 1.08, 13.82], [4.45, 1.59, 5.02], [6.8, 13.17, 8.86], [8.44, 7.51, 3.82], [6.63, 2.99, 13.94], [1.09, 2.82, 1.11], [2.06, 0.97, 4.66], [12.6, 1.75, 2.8], [7.99, 13.12, 5.58], [7.79, 9.34, 0.32], [4.51, 11.74, 5.49], [4.2, 3.84, 10.75], [13.7, 10.7, 9.24], [1.27, 6.9, 0.65], [11.87, 8.43, 10.64], [4.63, 8.15, 5.95], [5.34, 7.42, 9.6], [12.59, 5.28, 0.28], [6.28, 11.08, 12.07], [9.07, 1.51, 8.31], [9.35, 1.77, 4.44], [4.87, 4.49, 0.05], [14.22, 9.54, 3.24], [8.13, 9.89, 6.64], [4.57, 11.38, 13.67], [2.32, 12.16, 2.3], [11.71, 3.27, 6.73], [1.34, 7.52, 10.37], [10.84, 4.65, 3.1], [7.02, 4.09, 2.91], [3.01, 10.4, 8.94], [4.78, 0.1, 11.9], [8.54, 14.46, 12.02], [12.02, 0.57, 10.24], [1.16, 1.15, 11.69], [6.25, 4.02, 7.53], [13.31, 12.55, 1.81], [0.1, 4.04, 9.02], [11.27, 12.33, 7.5], [10.96, 12.0, 12.28], [9.21, 6.81, 8.26], [10.5, 10.71, 4.11], [0.55, 8.12, 6.7], [11.05, 4.14, 10.35], [13.52, 0.57, 4.63], [1.35, 4.73, 12.33], [3.66, 6.19, 3.0], [6.63, 12.38, 2.25], [3.76, 0.67, 1.01], [14.51, 5.1, 3.77], [3.54, 1.59, 8.73], [14.53, 12.84, 12.31], [0.68, 11.98, 6.01], [9.84, 13.64, 1.59], [8.75, 10.18, 10.23], [7.71, 4.59, 11.18], [8.93, 6.04, 0.14], [2.56, 4.73, 6.49], [3.71, 13.96, 7.8], [4.48, 9.18, 2.27], [5.17, 6.49, 13.38], [11.75, 7.28, 5.36], [14.46, 0.42, 7.87]]}}, "density": {"method": "The volume that VASP's r²SCAN+rVV10 gave after the learned potential's quench.", "known_error": "It was about 4% under the measured density in 32 chalcogenide glasses and films.", "g_per_cm3": 4.77}, "thermal_conductivity": {"method": "Calculated by the harmonic theory of Allen and Feldman, in r²SCAN+rVV10 without spin, by our plane-wave PAW DFT code. That relaxed the cell's atoms again at its volume, to 0.003 eV/Å, and found its force constants by perturbation theory, at 300 eV and Γ. They were interpolated to 4×4×4 wavevectors, with the long-ranged forces of the Born charges. A mode's diffusivity sums its couplings to the others by the heat flux, and we gave that sum's delta function a Gaussian's standard deviation of 0.35 meV, which is four spacings of the lower half of the modes. The modes have Bose–Einstein statistics, and the structure is frozen at every temperature. Anharmonicity, the long free paths of sound waves, any electrons' heat and a film's interfaces are left out.", "known_error": "It usually reads low, and it failed its check on changes. For about 35 chalcogenide glasses and films at room temperature, it gave a median of about 0.75 of the measured value, and 0.6 to 1.15 for eight in ten. Most bulk selenides read about 0.7, as did Ge₂Sb₂Te₅, the best-measured film, while one laboratory's films and two Te-rich glasses mostly read high. It followed the changes among bulk Ge–Ga–Se glasses, but among like tellurides it did worse than assuming none. Other temperatures are unchecked, and many such glasses soften or crystallise below 600 K.", "at_300_k_w_per_m_k": 0.156, "along_x_y_and_z_at_300_k_w_per_m_k": [0.15, 0.157, 0.16], "by_temperature_w_per_m_k": {"100 K": 0.142, "150 K": 0.15, "200 K": 0.153, "250 K": 0.155, "300 K": 0.156, "400 K": 0.157, "500 K": 0.157, "600 K": 0.158}}, "dielectric_response": {"method": "Perturbation theory in r²SCAN+rVV10 by our DFT code, on one shifted k-point, with the ions' part from the harmonic modes at Γ. One soft mode can dominate that part in a cell.", "known_error": "These weren't checked against measurements, and defect levels in a quenched cell's gap can inflate them. In 99 chalcogenide cells the electronic constant was a median 6% above that of a method in VASP, and the static one 9%. In this cell, the program warned that the k-points may be too few for this response.", "electronic_dielectric_constant": 9.3, "static_dielectric_constant": 23.9, "mean_born_charges_e": {"Ge": 2.56, "Sb": 3.21, "Se": -1.56}}, "run_times": ["r²SCAN+rVV10 relaxation, perturbation theory with a field and Allen–Feldman sums in our DFT code (100 atoms): 1,209 s on 16 vCPUs (AMD EPYC)."]}